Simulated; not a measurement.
{"formula": "ScPdSb", "space_group": "F-43m", "property": "barrier to an atom's migration", "of": {"atom": "Sc", "mechanism": "interstitial", "path": "the easiest"}, "method": {"name": "r²SCAN in a supercell, on paths from nudged elastic bands in the learned potential PET-MAD", "program": "The DFT code, with UPET 0.3.1 and ASE 3.30 for the paths", "known_error": "For insulators' own interstitials we have compared only four barriers with measurements, and plain r²SCAN was 0.2 to 0.4 eV too low for F in three fluorites, and 0.06 for Ag in AgBr; the highest of those barriers is about 1.0 eV."}, "notes": ["The barrier is the least energy, above the lowest form of one isolated interstitial, at which the hops that were found join into an endless path. The energy to make the interstitial, its binding to other defects, and zero-point motion are left out.", "The supercell has 48 atoms and repeats every 11.0 Å, with the crystal's lattice held. The supercell is neutral, but its interstitial may pass charge to the crystal's bands, and a real one may be charged.", "The potential's own figures, the hops' lengths and the size corrections come from structures that the learned potential PET-MAD relaxed and DFT didn't. The potential was trained on r²SCAN.", "Each energy has its own size correction, for the strain between the defect and its periodic copies, which the potential finds in a cell of 192 atoms.", "For such a defect a potential can be much farther from DFT than for a simple ion in a salt.", "Fixed settings of the search for hops, unless a run says otherwise: BFGS relaxes the defect's forms to 0.015 eV/Å or for 150 steps, whichever comes first. Each hop is first relaxed halfway along, in up to 5 of the roomiest ways past the atoms in between. Only hops that may bear on a barrier, and a few more, get a band, by one of those ways. Another way gets one only if its middle lies below that band's top, so a lower way can be missed. A band starts with 5 to 9 images between its ends, and has springs of 1 eV/Å² and the improved tangent. FIRE moves it to 0.3 eV/Å or for 25 steps, and then, with its top image climbing and looser limits for the others, to 0.04 eV/Å or for 80 steps. A band that passes a resting place is split there. A top image that hasn't settled is then moved on its own, by BFGS. A hop is given up if its ends relax to other places, if over 0.12 eV/Å is left on its top image, or if an atom jumps over 2.2 Å between images. In a larger cell BFGS relaxes each form and saddle to 0.01 eV/Å or for 110 steps, with a saddle kept from moving along its unstable mode, or along its band if none is found. It counts as lost there if its fastest atom's distance to one of its 4 nearest neighbours changes by over 0.3 Å. Any band still running 120 minutes into the search is stopped, and so is any relaxation at 180 minutes.", "Fixed settings of the denser bands in PET-MAD: up to 12 hops that still have no saddle, and may decide the easiest path or the barrier that was asked for, get such bands from two starts, and keep the lower. Those have 7 to 35 images between their ends, whatever number the run has set, and springs of 5 eV/Å². FIRE moves them whole for up to 250 steps, and only then do their top images climb, by BFGS. They are given up 220 minutes into the search, and in this potential the search's other two limits on time are 180 minutes longer than usual.", "Fixed settings of DFT's correction of a hop: it takes up to 10 quasi-Newton steps, which start from the potential's force constants and move no atom over 0.2 Å. They end once the next is predicted to change the energy by under 0.02 eV, or 0.06 after the last that is allowed, and that change is added. A saddle whose first forces reach 0.15 eV/Å (rms) is also tested by a step off it, if any step is left.", "The values leave out spin–orbit coupling."], "caution": "The crystal's structure or ground state is in some doubt; see the notes after the results.", "values": {"barrier_eV": 1.8, "path_crosses_the_crystal": "in all three directions", "hops_calculated_in_DFT": [{"between": "two like interstitial sites", "atoms_move_in_step": false, "atoms_move_by_Å": [2.75, 2.75], "saddle_above_the_lowest_form_eV": 1.8}], "neighbours_of_the_atom_that_moves_fastest_at_the_saddle": {"at_the_limiting_saddle": "3 Sb at 2.76 Å and 3 Pd at 2.81 Å", "nearest_other_atom_there": "Sc at 3.15 Å", "nearest_Sb_there_had_they_not_moved": "2.60 Å", "nearest_Sb_when_it_is_on_its_lattice_site": "6 at 3.17 Å"}, "size_correction_in_the_barrier_eV": -0.05, "by_the_learned_potential_alone": {"barrier_eV": 1.92, "energies_along_the_limiting_hop_without_size_correction_eV": [0.0, 0.47, 1.31, 1.79, 1.97, 1.96, 1.97, 1.76, 1.29, 0.48, 0.0]}}, "structure": {"cell": {"a": 6.342}, "sites": [["Sc", "4a", 0, 0, 0], ["Pd", "4c", 0.25, 0.25, 0.25], ["Sb", "4b", 0.5, 0.5, 0.5]], "relaxed_in": "r²SCAN", "starting_structure": "a calculated one from the Materials Project"}, "ground_state": {"method": "r²SCAN", "program": "dft", "energy_above_hull_meV_per_atom": 0, "magnetic_order": "none"}, "notes_on_the_results": {"notes": ["As the potential relaxes it, without DFT, the interstitial is at (0.25, 0.25, 0.75), with 4 Sb at 2.80 Å, 4 Sc at 2.95 Å and 6 Pd at 3.14 Å.", "With the interstitial at rest the supercell has a filled level that is no lower than the bottom of the crystal's conduction band, so the interstitial itself is probably charged.", "The supercell's net moment is 2.1 μB with the interstitial at rest, and 2.0 at the saddle, where the moving Sc has 0.5. Each was started from one pattern of spins, and other states of the spins or orbitals, which weren't searched, could shift the barrier.", "On the potential's interstitial and saddle, r²SCAN found forces of 0.16 eV/Å (rms). Relaxing them in r²SCAN moved atoms by up to 0.08 Å. That took 1 step for the interstitial and 1 step for the saddle.", "In the supercell the potential has 1.97 eV for the saddle that limits its own easiest path, and on the same structures, with no atom moved, a second potential, PET-OMat, has 1.66 eV.", "The search follows a limited number of forms and hops, and can miss a lower path. Of 2 candidate hops, 1 was followed to a saddle. The search dropped 1 of the 2 beforehand, for lying over about 5 eV halfway or for sliding to another resting place.", "The remaining notes are on the crystal's structure and ground state.", "Without spin–orbit coupling, a narrow gap in r²SCAN of a compound of Sb, Te, Hg or Tl can be too wide as well as too narrow."]}, "run_times": {"this_property": ["The learned potential PET-MAD, relaxations and nudged elastic bands for an interstitial's hops, then single points of the smaller cell in PET-OMat (49 atoms, at least 1 path, minima and saddles relaxed again with 193 atoms): 86 s on 16 vCPUs (Intel Xeon).", "The learned potential PET-MAD, finite-difference Hessian to precondition DFT's steps, 2 runs (49 atoms): 26 to 32 s each on 4 vCPUs (AMD EPYC).", "r²SCAN single point, 2 runs (49 atoms, 2×2×2 k-mesh, spin-polarised): 49 to 51 s each on 4 vCPUs (AMD EPYC).", "r²SCAN single point, 3 runs (49 atoms, 2×2×2 k-mesh, spin-polarised): 37 to 52 s each on 16 vCPUs (AMD EPYC), summing to 2.1 min.", "Together these used 68 vCPU-minutes."]}}